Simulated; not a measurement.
{"formula": "Sc5Ir4Al", "space_group": "P4/mmm", "property": "relaxed structure and formation energy", "method": {"name": "r²SCAN", "program": "our DFT code", "known_error": "On alloys and other crystals with few anions or none in our tests, it missed measured formation enthalpies by 0.05 eV per atom and volumes by 1.5% on average. Its competing phases and elements may have used any of our builds. Put on one zero, their energies agreed within 0.13 meV per atom in nine of ten, but about one magnetic run in fifty ended in another state."}, "notes": ["A learned potential took the relaxation's first steps, and DFT finished it. No distortion of lower symmetry was looked for, except any that an order of spins or orbitals brings, so the crystal may be unstable against one.", "The values with spin–orbit coupling rest on a further run, with no atom moved and the spins started along c. All the others leave it out. In our tests on six compounds, our DFT code and VASP differed by 0.01 eV per atom on average in the coupling's effect on the formation energy.", "The hull is built from a list of measured and predicted phases of these elements, in the same method. Most of those were relaxed by a learned potential and then loosely by DFT, which in a few left the potential's cell as it was.", "In our tests the cohesive energies of 22 transition metals missed by 0.4 eV per atom on average, and a compound carries its elements' errors in proportion.", "The states at the Fermi level are averaged over about 0.1 eV.", "A label such as Sc1 counts that element's sites, in the structure's order.", "The formation energy is relative to hcp Sc (ferromagnetic in r²SCAN, unlike the real metal; the moments lower that metal by about 40 meV per Sc atom), fcc Ir and fcc Al.", "Our list of phases has no other structure of this formula, so none was compared."], "caution": "Some of these results are doubtful; see the notes after them.", "values": {"formation_energy_eV_per_atom": -0.996, "energy_above_hull_meV_per_atom": 37, "cohesive_energy_eV_per_atom": 6.22, "band_gap_eV": 0.0, "states_at_fermi_level_per_eV_per_atom": 0.33, "unenhanced_sommerfeld_coefficient_mJ_per_K2_per_mol_of_atoms": 0.77, "density_g_per_cm3": 9.93, "volume_Å3_per_atom": 17.07, "magnetic_order": "ferromagnetic", "kind_of_order_is_decided_in_this_method": false, "net_moment_μB_per_formula_unit": 0.08, "formation_energy_with_spin_orbit_eV_per_atom": -0.981, "band_gap_with_spin_orbit_eV": 0.0, "states_at_fermi_level_with_spin_orbit_per_eV_per_atom": 0.33, "dimensions_of_bonding": 3, "is_polar": false, "nearest_neighbours_Å": {"Sc–Ir": 2.76, "Sc–Al": 2.9}, "neighbours": {"Sc1": "8 Ir at 2.79 Å and 6 Sc (2 at 3.19 and 4 at 3.24 Å)", "Sc2": "8 Ir (4 at 2.79 and 4 at 2.81 Å) and 6 Sc (1 at 3.17, 1 at 3.19 and 4 at 3.24 Å)", "Sc3": "4 Ir at 2.76 Å, 4 Al at 2.90 Å and 6 Sc (1 at 3.17, 4 at 3.24 and 1 at 3.57 Å)", "Ir1": "8 Sc at 2.79 Å and 6 Ir (1 at 3.21, 1 at 3.23 and 4 at 3.24 Å)", "Ir2": "8 Sc (4 at 2.76 and 4 at 2.81 Å), 5 Ir (1 at 3.23 and 4 at 3.24 Å) and 1 Al at 3.32 Å", "Al": "8 Sc at 2.90 Å, 4 Al at 3.24 Å and 2 Ir at 3.32 Å"}, "lowest_mixture_of_other_formulas": [{"formula": "ScIr", "space_group": "Pm-3m", "share_of_atoms": 0.559, "formation_energy_eV_per_atom": -1.122, "structure_is_from": "the Materials Project"}, {"formula": "Sc6Ir5Al7", "space_group": "P6_3/mcm", "share_of_atoms": 0.257, "formation_energy_eV_per_atom": -1.045, "structure_is_from": "OQMD"}, {"formula": "Sc11Ir4", "space_group": "Fm-3m", "share_of_atoms": 0.184, "formation_energy_eV_per_atom": -0.746, "structure_is_from": "the Materials Project"}], "energy_above_that_mixture_meV_per_atom": 37}, "structure": {"cell": {"a": 3.236, "c": 16.301}, "sites": [["Sc", "1a", 0, 0, 0], ["Sc", "2g", 0, 0, 0.1959], ["Sc", "2g", 0, 0, 0.3906], ["Ir", "2h", 0.5, 0.5, 0.0984], ["Ir", "2h", 0.5, 0.5, 0.2964], ["Al", "1d", 0.5, 0.5, 0.5]], "relaxed_in": "r²SCAN", "before_relaxation": {"source": "a calculated one from the Alexandria database", "space_group": "P4/mmm", "cell": {"a": 3.266, "c": 16.244}, "sites": [["Sc", "1a", 0, 0, 0], ["Sc", "2g", 0, 0, 0.1964], ["Sc", "2g", 0, 0, 0.3906], ["Ir", "2h", 0.5, 0.5, 0.0985], ["Ir", "2h", 0.5, 0.5, 0.2973], ["Al", "1d", 0.5, 0.5, 0.5]]}}, "notes_on_the_results": {"notes": ["The magnetic order is undecided, since no order with opposed spins was tried. DFT often gives a metal weak moments that the real one lacks, so this one's may not be real."]}, "run_times": {"relaxation_and_ground_state": ["The learned potential PET-MAD, first guess at the structure, which DFT may not use (10 atoms): 9 s on 4 vCPUs (Intel Xeon).", "Our DFT code, r²SCAN single point, 6 runs (10 atoms): from 12 s (256 k-points, light settings) to 49 s (484 k-points, spin-polarised) on 4 vCPUs (AMD EPYC), summing to 2.1 min.", "Our DFT code, r²SCAN relaxation, 3 runs (10 atoms): from 13 s (484 k-points, 4 steps) to 27 s (484 k-points, spin-polarised, 4 steps) on 16 vCPUs (AMD EPYC), summing to 58 s.", "Our DFT code, r²SCAN single point with band energies (10 atoms, 484 k-points, bands at 141 k-points, spin-polarised): 20 s on 16 vCPUs (AMD EPYC).", "Our DFT code, r²SCAN single point with density of states (10 atoms, 100 k-points, 800-point k-mesh for the density of states, spin-polarised): 14 s on 16 vCPUs (AMD EPYC).", "Our DFT code, r²SCAN+SOC single point with density of states (10 atoms, 100 k-points, 800-point k-mesh for the density of states): 27 s on 16 vCPUs (AMD EPYC).", "Together these used 41 vCPU-minutes."]}}